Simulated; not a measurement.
{"material": "In₀.₁₈₇₅Al₀.₈₁₂₅As/Ge₀.₈₇₅Sn₀.₁₂₅ on Ge(110)", "family": "junctions between semiconductors of different families", "design": {"substrate": "Ge", "face": "110", "first": "In0.1875Al0.8125As", "second": "Ge0.875Sn0.125"}, "junction": "In₀.₁₈₇₅Al₀.₈₁₂₅As/Ge₀.₈₇₅Sn₀.₁₂₅ on Ge(110)", "substrate": "Ge", "face": "110", "method": "VASP. Each layer is strained to the substrate's lattice and relaxed in r²SCAN+rVV10. Its band edges are HSE06's, plus the shift that spin–orbit coupling gives the valence edge in r²SCAN. A superlattice of the two, relaxed in r²SCAN, lines them up. An alloy's conduction edge is the centre of its lowest unfolded valley. Its valence edge comes from the centre of its cell's three top levels, split again by the standard three-band formula, with its parents' calculated splitting under this strain and the cell's own strength of spin–orbit coupling.", "check_against_measurements": {"summary": "Against 14 measured junctions between families, the barrier for holes missed by 0.38 eV on average and by up to 0.75. Ten have germanium or its tin alloy as one side, six of them from one laboratory, and all ten steps came out too large in size. Only two join a III–V to a II–VI, and both came out about 0.2 eV too small. The other two, with silicon and copper chloride, came out 0.6 eV too small, and silicon-rich layers were left out of these rules after that was seen. Ten were measured on (001), where the offset depends on the interface's make-up, and all were calculated on (110). Barriers for electrons missed by 0.34 on average, their changes were no better than predicting none, and the gaps weren't scored.", "properties": {"barrier for holes": {"bar": "missed, with values 0.38 eV off on average against a bar of 0.34, though its error in a change is 0.17 where predicting no change has 0.49", "least_change_taken_as_resolved": "0.65 eV"}}, "failed": {"barrier for electrons": "an error in a change of 0.34 eV, against a bar of 0.17 and 0.33 for predicting no change"}}, "limits": "The atoms are at rest and the interfaces abrupt. Each layer is taken as coherent and uniform, whether or not it could be grown so. This method's gaps are mostly too small, by up to about 0.3 eV in cubic III–V compounds, 0.5 in cubic II–VI ones and 0.9 in ZnO, so it can close a narrow gap that is really open. Real interfaces between families mix and dope each other, which is left out. Against the centre of the top levels in cells of 256 atoms, in r²SCAN without spin–orbit coupling, an alloy's valence edge was mostly within 0.04 eV, but up to 0.12 too low in alloys of very unlike anions, whose highest, partly localised level lay up to 0.18 above it. The small cell also mixes the valleys, so the conduction edge can lie 0.3 eV above the cell's lowest level, and is then uncertain by about 0.1.", "definition": "A barrier is the step in energy that a carrier meets in passing from the first layer into the second, as the mean of the superlattice's two interfaces. For electrons it is the second layer's conduction edge less the first's, and for holes the first layer's valence edge less the second's.", "barriers_eV": {"HSE06": {"electrons": -0.272, "holes": -1.211}, "HSE06 with spin–orbit coupling": {"electrons": -0.272, "holes": -1.239}}, "alignment_as_calculated": "of type I, with both carriers in the second layer, though its smaller barrier is near enough to zero for the method's error to change the type", "first_layer": {"material": "In0.1875Al0.8125As", "cell": "one special quasirandom structure of 32 atoms", "unstrained_a_by_Vegards_law_A": 5.744, "mean_strain_in_plane_percent": -1.64, "strain_along_growth_axis_percent": 1.01, "mean_tensile_stress_in_plane_GPa": -2.4, "mean_bond_lengths_A": {"Al–As": 2.443, "In–As": 2.59}, "band_gap_eV": {"HSE06": 1.852, "HSE06 with spin–orbit coupling": 1.777}, "HSE06_valleys_above_conduction_edge_eV": {"X": [0.12, 0.12, 0.0], "Δ": [0.25, 0.25, 0.11], "Γ": [0.52], "L": [0.83, 0.83, 0.58, 0.58]}, "splitting_of_top_two_valence_bands_from_its_parents_under_this_strain_eV": 0.114, "small_cells_own_highest_level_above_the_valence_edge_eV": 0.037, "structure_before_relaxing": {"cell_A": [[7.99, 0.0, 0.0], [0.0, 11.3, 0.0], [0.0, 0.0, 8.204]], "symbols": ["In", "As", "Al", "As", "Al", "As", "Al", "As", "In", "As", "Al", "As", "Al", "As", "Al", "As", "Al", "As", "Al", "As", "Al", "As", "Al", "As", "In", "As", "Al", "As", "Al", "As", "Al", "As"], "positions_A": [[0.0, 0.0, 1.026], [0.0, 1.412, 3.077], [1.998, 2.825, 3.077], [1.998, 4.238, 1.026], [0.0, 0.0, 5.128], [0.0, 1.412, 7.179], [1.998, 2.825, 7.179], [1.998, 4.238, 5.128], [0.0, 5.65, 1.026], [0.0, 7.062, 3.077], [1.998, 8.475, 3.077], [1.998, 9.888, 1.026], [0.0, 5.65, 5.128], [0.0, 7.062, 7.179], [1.998, 8.475, 7.179], [1.998, 9.888, 5.128], [3.995, 0.0, 1.026], [3.995, 1.412, 3.077], [5.993, 2.825, 3.077], [5.993, 4.238, 1.026], [3.995, 0.0, 5.128], [3.995, 1.412, 7.179], [5.993, 2.825, 7.179], [5.993, 4.238, 5.128], [3.995, 5.65, 1.026], [3.995, 7.062, 3.077], [5.993, 8.475, 3.077], [5.993, 9.888, 1.026], [3.995, 5.65, 5.128], [3.995, 7.062, 7.179], [5.993, 8.475, 7.179], [5.993, 9.888, 5.128]]}, "structure_after_relaxing": {"cell_A": [[7.99, 0.0, 0.0], [0.0, 11.3, 0.0], [0.0, 0.0, 8.205]], "symbols": ["In", "As", "Al", "As", "Al", "As", "Al", "As", "In", "As", "Al", "As", "Al", "As", "Al", "As", "Al", "As", "Al", "As", "Al", "As", "Al", "As", "In", "As", "Al", "As", "Al", "As", "Al", "As"], "positions_A": [[-0.0, 0.021, 1.026], [0.0, 1.465, 3.189], [2.017, 2.812, 3.122], [1.997, 4.05, 1.026], [0.0, 0.011, 5.128], [-0.0, 1.465, 7.067], [2.017, 2.812, 7.134], [2.009, 4.246, 5.128], [-0.0, 5.673, 1.026], [-0.0, 7.135, 3.177], [2.009, 8.512, 3.12], [2.09, 9.79, 1.026], [0.0, 5.66, 5.128], [0.0, 7.135, 7.079], [2.009, 8.512, 7.137], [1.998, 9.921, 5.128], [3.995, 0.001, 1.026], [3.995, 1.374, 3.087], [5.973, 2.812, 3.122], [5.993, 4.05, 1.026], [3.995, 0.014, 5.128], [3.995, 1.374, 7.169], [5.973, 2.812, 7.134], [5.981, 4.246, 5.128], [3.995, 5.672, 1.026], [3.995, 7.116, 3.187], [5.981, 8.512, 3.12], [5.9, 9.79, 1.026], [3.995, 5.659, 5.128], [3.995, 7.116, 7.069], [5.981, 8.512, 7.137], [5.992, 9.921, 5.128]]}}, "second_layer": {"material": "Ge0.875Sn0.125", "cell": "one special quasirandom structure of 32 atoms", "unstrained_a_by_Vegards_law_A": 5.761, "mean_strain_in_plane_percent": -1.93, "strain_along_growth_axis_percent": 1.19, "mean_tensile_stress_in_plane_GPa": -3.3, "mean_bond_lengths_A": {"Ge–Ge": 2.443, "Ge–Sn": 2.57, "Sn–Sn": 2.685}, "band_gap_eV": {"HSE06": 0.369, "HSE06 with spin–orbit coupling": 0.266}, "HSE06_valleys_above_conduction_edge_eV": {"L": [0.38, 0.35, 0.02, 0.0], "Γ": [0.11], "Δ": [0.5, 0.49, 0.23], "X": [0.64, 0.57, 0.28]}, "splitting_of_top_two_valence_bands_from_its_parents_under_this_strain_eV": 0.128, "small_cells_own_highest_level_above_the_valence_edge_eV": 0.014, "structure_before_relaxing": {"cell_A": [[7.99, 0.0, 0.0], [0.0, 11.3, 0.0], [0.0, 0.0, 8.243]], "symbols": ["Ge", "Ge", "Ge", "Ge", "Ge", "Ge", "Ge", "Sn", "Ge", "Ge", "Ge", "Ge", "Ge", "Sn", "Ge", "Sn", "Ge", "Ge", "Ge", "Ge", "Ge", "Ge", "Ge", "Ge", "Ge", "Ge", "Ge", "Ge", "Ge", "Ge", "Sn", "Ge"], "positions_A": [[0.0, 0.0, 1.03], [0.0, 1.412, 3.091], [1.998, 2.825, 3.091], [1.998, 4.238, 1.03], [0.0, 0.0, 5.152], [0.0, 1.412, 7.213], [1.998, 2.825, 7.213], [1.998, 4.238, 5.152], [0.0, 5.65, 1.03], [0.0, 7.062, 3.091], [1.998, 8.475, 3.091], [1.998, 9.888, 1.03], [0.0, 5.65, 5.152], [0.0, 7.062, 7.213], [1.998, 8.475, 7.213], [1.998, 9.888, 5.152], [3.995, 0.0, 1.03], [3.995, 1.412, 3.091], [5.993, 2.825, 3.091], [5.993, 4.238, 1.03], [3.995, 0.0, 5.152], [3.995, 1.412, 7.213], [5.993, 2.825, 7.213], [5.993, 4.238, 5.152], [3.995, 5.65, 1.03], [3.995, 7.062, 3.091], [5.993, 8.475, 3.091], [5.993, 9.888, 1.03], [3.995, 5.65, 5.152], [3.995, 7.062, 7.213], [5.993, 8.475, 7.213], [5.993, 9.888, 5.152]]}, "structure_after_relaxing": {"cell_A": [[7.99, 0.0, 0.0], [0.0, 11.3, 0.0], [0.0, 0.0, 8.244]], "symbols": ["Ge", "Ge", "Ge", "Ge", "Ge", "Ge", "Ge", "Sn", "Ge", "Ge", "Ge", "Ge", "Ge", "Sn", "Ge", "Sn", "Ge", "Ge", "Ge", "Ge", "Ge", "Ge", "Ge", "Ge", "Ge", "Ge", "Ge", "Ge", "Ge", "Ge", "Sn", "Ge"], "positions_A": [[0.002, 0.013, 1.051], [-0.015, 1.428, 3.063], [2.012, 2.745, 3.003], [2.014, 4.179, 1.064], [-0.061, 0.112, 5.135], [-0.033, 1.401, 7.245], [1.994, 2.762, 7.307], [2.008, 4.175, 5.128], [-0.006, 5.535, 1.132], [-0.033, 7.049, 3.049], [1.997, 8.408, 3.004], [2.018, 9.892, 1.053], [-0.081, 5.642, 5.033], [0.049, 6.96, 7.238], [2.089, 8.476, 7.315], [2.011, 9.878, 5.145], [4.002, 0.032, 1.064], [4.007, 1.42, 3.063], [5.971, 2.836, 3.078], [5.975, 4.194, 1.05], [4.055, 0.133, 5.123], [4.024, 1.404, 7.245], [5.991, 2.86, 7.23], [5.967, 4.214, 5.135], [4.002, 5.615, 1.049], [4.023, 7.052, 3.063], [5.989, 8.513, 3.069], [5.985, 9.971, 1.133], [4.057, 5.72, 5.143], [3.965, 6.982, 7.25], [5.923, 8.611, 7.213], [5.98, 9.991, 5.034]]}}, "superlattice_before_relaxing": {"cell_A": [[7.99, 0.0, 0.0], [0.0, 11.3, 0.0], [0.0, 0.0, 32.898]], "symbols": ["In", "As", "Al", "As", "Al", "As", "Al", "As", "In", "As", "Al", "As", "Al", "As", "Al", "As", "Al", "As", "Al", "As", "Al", "As", "Al", "As", "In", "As", "Al", "As", "Al", "As", "Al", "As", "In", "As", "Al", "As", "Al", "As", "Al", "As", "In", "As", "Al", "As", "Al", "As", "Al", "As", "Al", "As", "Al", "As", "Al", "As", "Al", "As", "In", "As", "Al", "As", "Al", "As", "Al", "As", "Ge", "Ge", "Ge", "Ge", "Ge", "Ge", "Ge", "Sn", "Ge", "Ge", "Ge", "Ge", "Ge", "Sn", "Ge", "Sn", "Ge", "Ge", "Ge", "Ge", "Ge", "Ge", "Ge", "Ge", "Ge", "Ge", "Ge", "Ge", "Ge", "Ge", "Sn", "Ge", "Ge", "Ge", "Ge", "Ge", "Ge", "Ge", "Ge", "Sn", "Ge", "Ge", "Ge", "Ge", "Ge", "Sn", "Ge", "Sn", "Ge", "Ge", "Ge", "Ge", "Ge", "Ge", "Ge", "Ge", "Ge", "Ge", "Ge", "Ge", "Ge", "Ge", "Sn", "Ge"], "positions_A": [[0.0, 0.021, 1.026], [0.0, 1.465, 3.189], [2.017, 2.812, 3.122], [1.997, 4.05, 1.026], [0.0, 0.011, 5.128], [0.0, 1.465, 7.067], [2.017, 2.812, 7.134], [2.009, 4.246, 5.128], [0.0, 5.673, 1.026], [0.0, 7.135, 3.177], [2.009, 8.512, 3.12], [2.09, 9.79, 1.026], [0.0, 5.66, 5.128], [0.0, 7.135, 7.079], [2.009, 8.512, 7.137], [1.998, 9.921, 5.128], [3.995, 0.001, 1.026], [3.995, 1.374, 3.087], [5.973, 2.812, 3.122], [5.993, 4.05, 1.026], [3.995, 0.014, 5.128], [3.995, 1.374, 7.169], [5.973, 2.812, 7.134], [5.981, 4.246, 5.128], [3.995, 5.672, 1.026], [3.995, 7.116, 3.187], [5.981, 8.512, 3.12], [5.9, 9.79, 1.026], [3.995, 5.659, 5.128], [3.995, 7.116, 7.069], [5.981, 8.512, 7.137], [5.992, 9.921, 5.128], [0.0, 0.021, 9.231], [0.0, 1.465, 11.394], [2.017, 2.812, 11.327], [1.997, 4.05, 9.231], [0.0, 0.011, 13.333], [0.0, 1.465, 15.272], [2.017, 2.812, 15.339], [2.009, 4.246, 13.333], [0.0, 5.673, 9.23], [0.0, 7.135, 11.382], [2.009, 8.512, 11.324], [2.09, 9.79, 9.231], [0.0, 5.66, 13.333], [0.0, 7.135, 15.284], [2.009, 8.512, 15.342], [1.998, 9.921, 13.333], [3.995, 0.001, 9.231], [3.995, 1.374, 11.292], [5.973, 2.812, 11.327], [5.993, 4.05, 9.231], [3.995, 0.014, 13.333], [3.995, 1.374, 15.374], [5.973, 2.812, 15.339], [5.981, 4.246, 13.333], [3.995, 5.672, 9.231], [3.995, 7.116, 11.392], [5.981, 8.512, 11.324], [5.9, 9.79, 9.231], [3.995, 5.659, 13.333], [3.995, 7.116, 15.274], [5.981, 8.512, 15.342], [5.992, 9.921, 13.333], [0.002, 0.013, 17.461], [7.975, 1.428, 19.473], [2.012, 2.745, 19.413], [2.014, 4.179, 17.473], [7.929, 0.112, 21.545], [7.957, 1.401, 23.655], [1.994, 2.762, 23.716], [2.008, 4.175, 21.538], [7.984, 5.535, 17.542], [7.958, 7.049, 19.458], [1.997, 8.408, 19.414], [2.018, 9.892, 17.463], [7.91, 5.642, 21.443], [0.049, 6.96, 23.648], [2.089, 8.476, 23.725], [2.011, 9.878, 21.554], [4.002, 0.032, 17.474], [4.007, 1.42, 19.472], [5.971, 2.836, 19.488], [5.975, 4.194, 17.459], [4.055, 0.133, 21.533], [4.024, 1.404, 23.655], [5.991, 2.86, 23.639], [5.967, 4.214, 21.545], [4.002, 5.615, 17.458], [4.023, 7.052, 19.473], [5.989, 8.513, 19.479], [5.985, 9.971, 17.543], [4.057, 5.72, 21.553], [3.965, 6.982, 23.66], [5.923, 8.611, 23.623], [5.98, 9.991, 21.444], [0.002, 0.013, 25.705], [7.975, 1.428, 27.717], [2.012, 2.745, 27.657], [2.014, 4.179, 25.717], [7.929, 0.112, 29.789], [7.957, 1.401, 31.899], [1.994, 2.762, 31.96], [2.008, 4.175, 29.782], [7.984, 5.535, 25.786], [7.958, 7.049, 27.702], [1.997, 8.408, 27.658], [2.018, 9.892, 25.707], [7.91, 5.642, 29.687], [0.049, 6.96, 31.892], [2.089, 8.476, 31.969], [2.011, 9.878, 29.799], [4.002, 0.032, 25.718], [4.007, 1.42, 27.716], [5.971, 2.836, 27.732], [5.975, 4.194, 25.703], [4.055, 0.133, 29.777], [4.024, 1.404, 31.899], [5.991, 2.86, 31.883], [5.967, 4.214, 29.789], [4.002, 5.615, 25.702], [4.023, 7.052, 27.717], [5.989, 8.513, 27.723], [5.985, 9.971, 25.787], [4.057, 5.72, 29.797], [3.965, 6.982, 31.904], [5.923, 8.611, 31.867], [5.98, 9.991, 29.688]]}, "superlattice_after_relaxing": {"cell_A": [[7.99, 0.0, 0.0], [0.0, 11.3, 0.0], [0.0, 0.0, 32.898]], "symbols": ["In", "As", "Al", "As", "Al", "As", "Al", "As", "In", "As", "Al", "As", "Al", "As", "Al", "As", "Al", "As", "Al", "As", "Al", "As", "Al", "As", "In", "As", "Al", "As", "Al", "As", "Al", "As", "In", "As", "Al", "As", "Al", "As", "Al", "As", "In", "As", "Al", "As", "Al", "As", "Al", "As", "Al", "As", "Al", "As", "Al", "As", "Al", "As", "In", "As", "Al", "As", "Al", "As", "Al", "As", "Ge", "Ge", "Ge", "Ge", "Ge", "Ge", "Ge", "Sn", "Ge", "Ge", "Ge", "Ge", "Ge", "Sn", "Ge", "Sn", "Ge", "Ge", "Ge", "Ge", "Ge", "Ge", "Ge", "Ge", "Ge", "Ge", "Ge", "Ge", "Ge", "Ge", "Sn", "Ge", "Ge", "Ge", "Ge", "Ge", "Ge", "Ge", "Ge", "Sn", "Ge", "Ge", "Ge", "Ge", "Ge", "Sn", "Ge", "Sn", "Ge", "Ge", "Ge", "Ge", "Ge", "Ge", "Ge", "Ge", "Ge", "Ge", "Ge", "Ge", "Ge", "Ge", "Sn", "Ge"], "positions_A": [[0.012, 0.02, 1.006], [0.01, 1.342, 3.264], [2.02, 2.679, 3.236], [2.033, 3.912, 1.14], [0.001, -0.113, 5.199], [0.001, 1.347, 7.139], [2.016, 2.699, 7.189], [2.008, 4.15, 5.203], [0.006, 5.495, 1.163], [0.009, 7.015, 3.275], [2.018, 8.389, 3.18], [2.101, 9.762, 1.122], [-0.0, 5.553, 5.222], [-0.001, 7.019, 7.172], [2.01, 8.39, 7.196], [1.998, 9.796, 5.19], [4.001, -0.01, 1.101], [3.985, 1.262, 3.213], [5.971, 2.662, 3.19], [5.964, 3.933, 1.1], [3.997, -0.121, 5.221], [3.996, 1.266, 7.239], [5.975, 2.701, 7.178], [5.985, 4.137, 5.173], [3.994, 5.597, 0.998], [3.992, 6.979, 3.225], [5.979, 8.369, 3.229], [5.906, 9.832, 1.27], [3.998, 5.549, 5.19], [3.998, 6.996, 7.144], [5.982, 8.391, 7.216], [5.995, 9.795, 5.219], [-0.0, -0.085, 9.315], [-0.002, 1.357, 11.49], [2.018, 2.694, 11.354], [1.997, 3.941, 9.277], [0.001, -0.087, 13.445], [0.005, 1.372, 15.425], [1.996, 2.812, 15.38], [2.005, 4.146, 13.324], [-0.001, 5.561, 9.321], [-0.002, 7.048, 11.459], [2.012, 8.413, 11.364], [2.091, 9.683, 9.276], [-0.001, 5.545, 13.383], [0.001, 7.0, 15.362], [1.99, 8.441, 15.387], [1.997, 9.817, 13.363], [3.995, -0.108, 9.291], [3.995, 1.262, 11.347], [5.97, 2.699, 11.363], [5.993, 3.938, 9.276], [3.991, -0.085, 13.393], [3.985, 1.371, 15.383], [5.99, 2.786, 15.401], [5.983, 4.143, 13.349], [3.996, 5.564, 9.319], [3.996, 7.016, 11.488], [5.977, 8.416, 11.373], [5.898, 9.686, 9.289], [3.992, 5.553, 13.435], [3.988, 7.013, 15.415], [5.994, 8.419, 15.373], [5.99, 9.822, 13.37], [-0.021, 0.02, 17.488], [7.959, 1.541, 19.417], [2.002, 2.862, 19.283], [1.992, 4.312, 17.336], [7.932, 0.236, 21.488], [7.957, 1.52, 23.588], [1.992, 2.881, 23.666], [2.014, 4.249, 21.453], [7.967, 5.697, 17.444], [7.947, 7.186, 19.386], [1.996, 8.525, 19.369], [1.986, 9.917, 17.361], [7.916, 5.728, 21.339], [0.053, 7.069, 23.539], [2.088, 8.595, 23.674], [2.012, 9.999, 21.503], [4.008, 0.001, 17.442], [4.017, 1.528, 19.361], [5.975, 2.975, 19.43], [5.99, 4.275, 17.369], [4.044, 0.273, 21.453], [4.021, 1.522, 23.589], [5.99, 2.974, 23.591], [5.961, 4.319, 21.499], [4.01, 5.687, 17.492], [4.027, 7.18, 19.448], [5.983, 8.652, 19.415], [5.996, 9.9, 17.329], [4.048, 5.821, 21.497], [3.962, 7.099, 23.586], [5.924, 8.729, 23.55], [5.971, 10.131, 21.377], [-0.001, 0.129, 25.622], [7.979, 1.555, 27.614], [2.012, 2.881, 27.622], [2.013, 4.307, 25.666], [7.932, 0.226, 29.655], [7.951, 1.468, 31.749], [2.026, 2.748, 31.882], [2.018, 4.303, 29.776], [7.981, 5.662, 25.695], [7.959, 7.155, 27.624], [1.995, 8.519, 27.615], [2.013, 10.008, 25.661], [7.909, 5.766, 29.622], [0.051, 7.04, 31.848], [2.102, 8.54, 31.896], [2.013, 10.003, 29.756], [4.003, 0.144, 25.649], [4.005, 1.545, 27.642], [5.974, 2.958, 27.682], [5.975, 4.314, 25.649], [4.054, 0.253, 29.697], [4.044, 1.368, 31.888], [5.968, 2.872, 31.779], [5.96, 4.34, 29.746], [4.004, 5.735, 25.617], [4.024, 7.172, 27.614], [5.993, 8.622, 27.681], [5.988, 10.078, 25.734], [4.061, 5.852, 29.677], [3.983, 7.071, 31.775], [5.932, 8.706, 31.826], [5.978, 10.118, 29.646]]}, "run_times": ["r²SCAN+rVV10 relaxation of a strained layer in VASP, 2 runs (32 atoms): 1,149 to 2,469 s each on 16 vCPUs (AMD EPYC).", "r²SCAN and HSE06 levels of a strained layer in VASP, 2 runs (32 atoms): 650 to 4,764 s each on 16 vCPUs (AMD EPYC, Intel Xeon).", "r²SCAN levels of a strained layer, without and with spin–orbit coupling, in VASP, 2 runs (32 atoms): 328 to 1,335 s each on 16 vCPUs (AMD EPYC).", "r²SCAN relaxation of the superlattice in VASP (128 atoms): 2,383 s on 60 vCPUs (AMD EPYC)."]}